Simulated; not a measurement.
{"material": "amorphous Si₆₂B₃₈ oxynitride with 30% N", "family": "silicate glasses and oxynitrides", "design": {"base": "Si", "second": "B", "second_percent": 38, "third": null, "third_percent": 0, "fourth": null, "fourth_percent": 0, "nitrogen": 30}, "nominal_atomic_percent": {"B": 14.76, "N": 18.34, "O": 42.8, "Si": 24.09}, "method": "One cell of this glass, which learned potentials quenched from the melt and DFT then relaxed. One cell's values scatter about the glass's. Springs kept the hot anions from pairing. So fast a quench leaves more disorder than a real glass has, and the composition may really crystallise or unmix. VASP then calculated the cells in r²SCAN+rVV10 at one k-point, without spin. A learned potential proposes how the ions follow a strain or a field, and directions in which it slides are pinned. That can leave one cell's modulus a fifth too high. The moduli are Voigt's averages, an upper bound. Neighbours are counted within 1.32 times the cation's usual distance to its three nearest anions, and their means are over the cations. The mean bond length averages each kind of bond's median. The formation energy is from the elements' crystals and molecules, with no correction. The electrons' responses are plain r²SCAN's. The spectrum is of independent electrons on a finer mesh, with the empty bands raised by HSE06's shift. Tauc's line is fitted where α is 30,000 to 200,000 per cm, and no gap is given where it ends well below the cells' lowest transitions. The index is at 633 nm, from ε∞ in a finite field, with that spectrum's dispersion.", "check_against_measurements": {"summary": "Against measurements on dense films and bulk glasses of oxides and oxynitrides, this method's mean error, and its root-mean-square error in a change, were: density 1% low and 5% (45 cases); Young's modulus 18% low and 21% (29 cases); index 1% high and 3% (34 cases); dielectric constant κ 3% low and 37% (76 cases); Tauc gap 13% low and 23% (31 cases, and 1 with no value). Over amorphous materials of all sorts, they were 1% high and 2% for 50 bond lengths, and 1% high and 13% for 53 coordination numbers. No formation energy or thermal conductivity was compared.", "properties": {"density": {"bar": "met", "least_change_taken_as_resolved": "12%"}, "Young's modulus": {"bar": "missed, with an error in a change of 21% (23% among films), against a bar of 11% and 64% for predicting no change", "least_change_taken_as_resolved": "26%"}, "refractive index": {"bar": "missed, with an error in a change of 4.1% among films, against a bar of 3.5% and 19% for predicting no change", "least_change_taken_as_resolved": "7%"}, "dielectric constant κ": {"bar": "missed, with an error in a change of 37% (45% among films), against a bar of 15% and 90% for predicting no change", "least_change_taken_as_resolved": "57%"}, "Tauc gap": {"bar": "missed, with an error in a change of 23%, against a bar of 9% and 39% for predicting no change", "least_change_taken_as_resolved": "26%"}, "mean bond length": {"bar": "missed, with an error in a change of 2.7% among films, against a bar of 2% and 22% for predicting no change", "least_change_taken_as_resolved": "4%"}, "mean coordination number": {"bar": "missed, with an error in a change of 13% (15% among films), against a bar of 10% and 69% for predicting no change", "least_change_taken_as_resolved": "17%"}}}, "caution": "Some of these results are doubtful; see the notes after them.", "atoms_in_the_cell": {"B": 15, "N": 19, "O": 44, "Si": 25}, "density_g_per_cm3": 2.489, "youngs_modulus_gpa": 103.278, "mean_coordination": 3.6, "mean_bond_length_angstrom": 1.586, "formation_energy_ev_per_atom": -2.184, "static_dielectric_constant": 5.031, "refractive_index": 1.661, "tauc_gap_ev": 6.1, "bulk_modulus_gpa": 76.334, "shear_modulus_gpa": 40.517, "electronic_dielectric_constant": 2.709, "hse06_gap_between_levels_at_gamma_ev": 3.286, "failures": [], "structure_from_the_learned_potential": {"cubic_cell_side_angstrom": 10.715, "positions_angstrom": {"B": [[8.939, 4.674, 3.746], [9.085, 8.645, 2.57], [3.145, 3.733, 8.991], [6.69, 10.684, 9.245], [10.398, 9.744, 4.317], [8.03, 2.33, 0.136], [3.914, 2.138, 0.023], [5.4, 1.888, 6.236], [9.737, 6.066, 2.586], [4.857, 8.083, 0.53], [0.026, 4.424, 0.94], [10.346, 9.173, 8.139], [8.219, 4.947, 7.557], [10.042, 3.042, 9.643], [1.5, 9.095, 2.621]], "N": [[4.791, 8.978, 7.411], [8.946, 5.933, 6.831], [4.698, 7.717, 9.929], [2.509, 3.795, 7.652], [4.941, 8.629, 1.673], [7.915, 5.644, 8.92], [6.49, 2.146, 5.324], [9.886, 10.566, 8.028], [7.322, 0.455, 3.351], [9.055, 2.026, 9.84], [9.133, 9.167, 3.988], [4.297, 6.757, 3.519], [9.948, 4.327, 10.418], [7.367, 3.636, 0.217], [9.883, 5.667, 4.141], [0.994, 8.775, 7.893], [2.817, 9.664, 9.752], [2.583, 7.027, 8.475], [0.189, 5.649, 1.655]], "O": [[3.516, 4.062, 2.922], [7.213, 7.907, 7.665], [3.748, 4.823, 9.582], [0.729, 9.858, 3.43], [6.792, 9.863, 5.71], [5.577, 7.109, 5.683], [1.931, 1.823, 2.901], [9.922, 1.304, 2.362], [9.528, 8.158, 8.636], [8.668, 4.982, 2.426], [2.889, 6.062, 1.272], [0.633, 3.252, 1.276], [5.412, 10.427, 9.58], [0.266, 2.98, 8.715], [3.68, 0.952, 0.626], [2.389, 9.657, 1.763], [5.406, 5.208, 1.538], [9.046, 1.621, 6.189], [4.536, 9.342, 4.505], [0.912, 1.678, 6.673], [7.129, 0.906, 8.312], [8.496, 3.618, 4.506], [6.492, 3.048, 2.69], [4.914, 2.881, 0.514], [3.871, 5.096, 5.65], [1.088, 0.75, 0.566], [2.94, 7.552, 5.845], [7.672, 1.342, 0.971], [3.147, 2.545, 9.668], [4.728, 0.695, 6.295], [4.885, 2.953, 6.933], [2.922, 2.796, 5.131], [10.635, 10.277, 5.538], [7.858, 3.708, 7.174], [6.726, 8.424, 3.543], [4.566, 1.612, 3.476], [5.162, 6.185, 7.943], [7.82, 10.157, 9.848], [1.369, 7.745, 2.656], [1.174, 7.68, 10.713], [8.866, 9.664, 1.642], [0.65, 6.703, 6.234], [0.141, 4.156, 6.278], [9.271, 7.384, 2.2]], "Si": [[8.52, 7.067, 8.05], [5.114, 8.314, 3.29], [6.204, 1.772, 3.657], [1.405, 6.762, 1.364], [3.571, 3.68, 6.327], [5.725, 7.527, 7.228], [4.092, 6.604, 5.186], [1.82, 8.299, 9.36], [4.011, 6.338, 9.065], [6.014, 3.719, 1.308], [0.699, 1.734, 1.822], [2.486, 10.602, 0.464], [8.508, 0.485, 2.088], [4.0, 5.525, 2.346], [8.658, 0.56, 8.954], [1.798, 7.493, 7.005], [10.286, 5.622, 5.755], [4.382, 9.294, 9.076], [10.338, 0.717, 6.584], [5.154, 9.888, 5.944], [7.496, 9.67, 4.252], [7.997, 2.792, 5.789], [3.228, 2.566, 3.55], [8.36, 4.751, 10.22], [0.963, 3.185, 7.278]]}}, "structure_relaxed_by_dft": {"cubic_cell_side_angstrom": 10.697, "positions_angstrom": {"B": [[8.913, 4.671, 3.728], [9.078, 8.627, 2.553], [3.138, 3.714, 8.978], [6.682, 10.654, 9.222], [10.368, 9.709, 4.325], [8.0, 2.33, 0.121], [3.904, 2.126, 0.032], [5.388, 1.877, 6.243], [9.742, 6.055, 2.577], [4.879, 8.05, 0.526], [0.037, 4.405, 0.934], [10.346, 9.187, 8.104], [8.198, 4.953, 7.545], [10.015, 3.061, 9.63], [1.516, 9.067, 2.651]], "N": [[4.764, 8.954, 7.392], [8.896, 5.949, 6.785], [4.709, 7.691, 9.906], [2.509, 3.799, 7.641], [4.932, 8.63, 1.655], [7.956, 5.658, 8.907], [6.466, 2.149, 5.322], [9.891, 10.58, 8.017], [7.297, 0.446, 3.342], [9.034, 2.037, 9.817], [9.109, 9.142, 3.976], [4.291, 6.736, 3.505], [9.925, 4.339, 10.418], [7.342, 3.632, 0.204], [9.87, 5.657, 4.12], [1.013, 8.776, 7.882], [2.822, 9.629, 9.76], [2.572, 7.003, 8.473], [0.221, 5.618, 1.671]], "O": [[3.487, 4.048, 2.902], [7.185, 7.915, 7.682], [3.753, 4.801, 9.566], [0.731, 9.82, 3.453], [6.769, 9.838, 5.697], [5.586, 7.1, 5.667], [1.906, 1.813, 2.916], [9.887, 1.311, 2.355], [9.525, 8.167, 8.579], [8.651, 4.98, 2.399], [2.904, 6.063, 1.243], [0.655, 3.224, 1.236], [5.407, 10.399, 9.57], [0.267, 3.0, 8.706], [3.674, 0.942, 0.646], [2.41, 9.642, 1.806], [5.405, 5.199, 1.536], [9.034, 1.64, 6.173], [4.518, 9.322, 4.48], [0.915, 1.699, 6.643], [7.112, 0.911, 8.29], [8.462, 3.634, 4.503], [6.483, 3.04, 2.692], [4.903, 2.874, 0.514], [3.92, 5.064, 5.628], [1.076, 0.707, 0.581], [2.944, 7.504, 5.842], [7.636, 1.333, 0.949], [3.13, 2.525, 9.657], [4.704, 0.689, 6.277], [4.88, 2.933, 6.964], [2.92, 2.796, 5.134], [10.595, 10.246, 5.549], [7.843, 3.708, 7.177], [6.711, 8.39, 3.528], [4.548, 1.603, 3.469], [5.149, 6.165, 7.918], [7.824, 10.124, 9.812], [1.396, 7.714, 2.676], [1.152, 7.682, 0.018], [8.852, 9.652, 1.63], [0.623, 6.74, 6.21], [0.137, 4.182, 6.277], [9.283, 7.37, 2.174]], "Si": [[8.507, 7.072, 8.026], [5.098, 8.293, 3.265], [6.184, 1.763, 3.656], [1.412, 6.746, 1.37], [3.582, 3.67, 6.33], [5.712, 7.514, 7.214], [4.106, 6.576, 5.172], [1.81, 8.279, 9.356], [4.009, 6.318, 9.054], [6.012, 3.707, 1.301], [0.69, 1.722, 1.817], [2.49, 10.562, 0.488], [8.472, 0.49, 2.071], [3.994, 5.506, 2.333], [8.649, 0.577, 8.935], [1.794, 7.484, 6.998], [10.252, 5.639, 5.745], [4.374, 9.27, 9.06], [10.325, 0.736, 6.567], [5.128, 9.865, 5.925], [7.474, 9.642, 4.238], [7.968, 2.804, 5.789], [3.209, 2.556, 3.552], [8.339, 4.786, 10.247], [0.959, 3.201, 7.269]]}}, "notes_on_the_results": {"known_limit": "Over the 6 cells of amorphous Si₆₂B₃₈ oxynitride with 30% N, 9 of the 90 B atoms have only two neighbours. The learned potential's fast quench often leaves such atoms, so boron's coordination here, and the properties that depend on it, needn't be a real glass's."}, "run_times": ["melt and quench on the learned potential PET-MAD-S 1.6 (with VASP's single points, to correct its pressure), 6 runs (98 to 103 atoms): 2,627 to 7,219 s each on 4 vCPUs (AMD EPYC, Intel Xeon).", "r²SCAN+rVV10 relaxation in VASP, 6 runs (98 to 103 atoms): 239 to 519 s each on 16 vCPUs (AMD EPYC).", "r²SCAN response to a field in VASP, 4 runs (100 to 103 atoms): 1,150 to 1,572 s each on 16 vCPUs (AMD EPYC).", "r²SCAN+rVV10 force constants in VASP, 4 runs (100 to 103 atoms): 308 to 767 s each on 16 vCPUs (AMD EPYC, Intel Xeon).", "r²SCAN+rVV10 elastic constants in VASP, 6 runs (98 to 103 atoms): 692 to 1,085 s each on 16 vCPUs (AMD EPYC).", "HSE06 levels in VASP, 4 runs (100 to 103 atoms): 120 to 212 s each on 16 vCPUs (AMD EPYC, Intel Xeon).", "r²SCAN optical spectrum in VASP, 4 runs (100 to 103 atoms): 410 to 728 s each on 16 vCPUs (AMD EPYC, Intel Xeon).", "r²SCAN response to a field in VASP (again, by damped steps, as the Born charges had missed their sum rule), 3 runs (100 to 103 atoms): 929 to 2,045 s each on 16 vCPUs (AMD EPYC, Intel Xeon)."]}